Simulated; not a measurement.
{"formula": "PtSn2", "space_group": "Fm-3m", "property": "electron–phonon coupling and superconductivity", "method": {"name": "Harmonic phonons and their coupling to the electrons by linear response in r²SCAN, without spin–orbit coupling, and then the isotropic Eliashberg equations, with an assumed μ* of 0.13, the conventional value (arXiv:cond-mat/9604124), which we take at the phonons' root mean square energy", "program": "dft", "known_error": "In our tests on 39 superconductors it gave 0.3 to 5.5 times the measured transition temperature, and typically 1.3 times, on 20 its λ was typically 1.5 times the value inferred from experiment, and a few metals that hardly superconduct, or don't, got transitions of up to 12 K."}, "notes": ["The mesh of phonons stands for a supercell 14 Å wide. The electrons' smearing of 0.4 eV, with which the phonons were calculated, can hide a weak charge-density wave.", "Spin–orbit coupling is left out, which may matter with Pt.", "A transition temperature of zero means that none was found down to 0.1 K."], "caution": "Some of these results are doubtful; see the notes after them.", "values": {"electron_phonon_coupling_lambda": 0.34, "lambda_by_the_element_that_moves": {"Pt": 0.18, "Sn": 0.17}, "three_lowest_branches_share_of_lambda_percent": 66, "most_strongly_coupled_share_of_the_zone_that_gives_half_of_lambda_percent": 40, "superconducting_temperature_K": 0.0, "superconducting_temperature_at_other_mu_star_K": {"0.10": 0.15, "0.16": 0}, "superconducting_temperature_anisotropic_K": 0.0, "sommerfeld_coefficient_with_phonon_enhancement_mJ_per_K2_per_mol_of_formula_units": 2.9, "states_of_both_spins_at_fermi_level_per_eV_per_atom": 0.3, "plasma_energy_eV": 5.9, "root_mean_square_fermi_speed_1e6_m_per_s": 1.0, "coupling_weighted_logarithmic_mean_phonon_energy_meV": 9.3, "coupling_weighted_root_mean_square_phonon_energy_meV": 12, "lambda_times_mean_square_phonon_energy_meV2": 45, "phonon_energy_below_which_half_of_lambda_lies_meV": 9.0, "highest_phonon_energy_meV": 22}, "structure": {"cell": {"a": 6.48}, "sites": [["Pt", "4a", 0, 0, 0], ["Sn", "8c", 0.25, 0.25, 0.25]], "relaxed_in": "r²SCAN", "starting_structure": "a measured one from the Crystallography Open Database"}, "ground_state": {"method": "r²SCAN", "program": "dft", "energy_above_hull_meV_per_atom": 0, "magnetic_order": "none"}, "notes_on_the_results": {"notes": ["With an eighth of the points on the mesh for the Fermi surface, λ comes out 2% higher. The full mesh's density of states is within 3% of the converged one. The phonons' own mesh wasn't refined. The phonons were calculated directly at none of the wavevectors that would double the primitive cell, so an instability there could be missed."]}, "run_times": {"this_property": ["r²SCAN single point (3 atoms, 5×5×5 k-mesh): 1 s on 4 vCPUs (AMD EPYC).", "r²SCAN relaxation, 2 runs (3 atoms): 7 s (8×8×8 k-mesh, 4 steps) and 18 s (15×15×15 k-mesh, 2 steps) on 4 vCPUs.", "r²SCAN DFPT electron–phonon coupling with its ground state, Boltzmann resistivity and Eliashberg equations (3 atoms, 9×9×9 k-mesh, 3×3×3 q-mesh, 26×26×26 fine k- and q-mesh): 7.6 min on 16 vCPUs (AMD EPYC).", "Together these used 2.1 vCPU-hours."]}}